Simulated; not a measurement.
{"formula": "LiSrB9O15", "space_group": "R3c", "property": "surface energy and band edges", "of": {"face": "(1 0 -1 4)", "terminations": ["O, with O (out of 3 O) at 0.43 Å, B at 0.85 Å, B at 1.13 Å, O at 1.29 Å, half a plane of O at 1.40 Å and BO at 2.18 Å beneath it as cut", "O, with half a plane of O at 0.35 Å, B at 0.79 Å, B at 1.08 Å, 2 O (out of 3 O) at 1.33 Å and LiBO at 2.13 Å beneath it as cut"]}, "method": {"name": "r²SCAN on a slab", "program": "dft"}, "notes": ["The cut isn't flat, but goes round some atoms.", "The slab's two sides differ, so its energy and stress are their means, and any pair of numbers is in the order of the terminations.", "The slab is bare and stoichiometric. A learned potential (PET-OMat) chose its cut and starting positions, from which r²SCAN relaxed it, with its middle held.", "The remaining notes are on the crystal's structure and ground state.", "The gap in r²SCAN is typically 20 to 30% too narrow, by our tests."], "caution": "Some of these results are doubtful; see the notes after them.", "values": {"mean_surface_energy_J_per_m2": null, "ionisation_energy_eV": null, "electron_affinity_eV": null}, "structure": {"cell": {"a": 10.623, "c": 17.6}, "sites": [["Li", "6a", 0, 0, 0.0001], ["Sr", "6a", 0, 0, 0.231], ["B", "18b", 0.062, 0.2685, 0.3957], ["B", "18b", 0.1072, 0.3357, 0.7892], ["B", "18b", 0.1251, 0.3954, 0.1828], ["O", "18b", 0.0005, 0.1722, 0.4565], ["O", "18b", 0.0113, 0.2587, 0.1767], ["O", "18b", 0.0845, 0.4054, 0.4033], ["O", "18b", 0.0993, 0.2255, 0.3314], ["O", "18b", 0.2114, 0.4435, 0.2448]], "relaxed_in": "r²SCAN", "starting_structure": "a measured one from the Crystallography Open Database", "slab": {"atoms": 156, "thickness_A": 11.9, "surface_cell": {"a": 10.62, "b": 13.6, "gamma": 90.0}}}, "ground_state": {"method": "r²SCAN", "program": "dft", "energy_above_hull_meV_per_atom": 1, "magnetic_order": "none"}, "notes_on_the_results": {"notes": ["More than 3.5 Å below the face, neighbouring atoms move 3.5 Å against each other as the slab relaxes, so it may no longer be a piece of this crystal. So its figures are unreliable, and none is given as a value.", "The cut breaks 6.9 Sr–O (2.71 to 2.86 Å) and 5.5 B–O (1.47 to 1.48 Å) bonds per nm², besides 4.2 Sr–O (3.39 Å) contacts, for the two new faces together."], "on_the_method": {"known_error": "None applies, since it gives no value."}}, "run_times": {"this_property": ["The learned potential PET-OMat, first guess at the structure, which DFT may not use (52 atoms): 16 s on 4 vCPUs (Intel Xeon).", "The learned potential PET-OMat, screening and relaxations of candidate slabs, 7 runs: from 11 s (at most 128 atoms) to 11 min (at most 200 atoms, 4 faces) on 16 vCPUs, summing to 43 min.", "r²SCAN single point, 19 runs: from 15 s (52 atoms, 28 k-points) to 20 min (260 atoms, 28 k-points, cell with vacuum) on 16 vCPUs, summing to 82 min.", "r²SCAN single point, 2 runs (52 atoms): 21 s (3×3×3 k-mesh) and 54 s (24 k-points) on 4 vCPUs (AMD EPYC).", "r²SCAN relaxation in a fixed cell, 4 runs (cell with vacuum): from 57 s (104 atoms, 4 k-points, 7 steps) to 2.5 min (156 atoms, 4 k-points, 10 steps) on 16 vCPUs, summing to 7.3 min.", "r²SCAN single point with band energies (156 atoms, 12 k-points, bands at 17 k-points, cell with vacuum): 4.0 min on 16 vCPUs (AMD EPYC).", "r²SCAN single point with band energies (52 atoms, 3×3×3 k-mesh, bands at 1 k-point): 20 s on 4 vCPUs (AMD EPYC).", "HSE06 single point (52 atoms, 3×3×3 k-mesh): 43 s on 16 vCPUs (AMD EPYC).", "Together these used 37 vCPU-hours.", "These runs were for 5 cuts of its faces together."]}}